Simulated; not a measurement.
{"formula": "Sc3AgAl", "space_group": "Cmcm", "property": "Bader charges", "method": {"name": "r²SCAN, with Bader's analysis of the density", "program": "our DFT code", "known_error": "In our tests on over 100 crystals, our DFT code's and VASP's mean charges of an element differed by 0.01 e in the median, and by about 0.3 e at most, in perchlorates, where our DFT code's match a calculation with all the electrons."}, "notes": ["Sites are numbered by element in the order of the structure's list, and are given only where an element's atoms differ by 0.05 e or more.", "A Bader charge is not an oxidation state: in a salt it's usually smaller, and in an alloy it also counts how the atoms share the space.", "Our own script averages the atoms' charges, and gives any maximum of the density on a bond between two like atoms of a non-metal or metalloid to those atoms.", "Electrons between the atoms, as in an electride, count as an atom's unless the density has a maximum there.", "The remaining notes are on the crystal's structure and ground state.", "r²SCAN can give a metal moments that are too large, or that the real one lacks, and can choose the wrong order."], "caution": "The crystal's structure or ground state is in some doubt; see the notes after the results.", "values": {"mean_charges_e": {"Sc": 1.18, "Ag": -1.64, "Al": -1.62}, "charges_of_unlike_sites_e": {"Sc1": 1.03, "Sc2": 1.46, "Sc3": 1.05}, "mean_basin_volumes_Å3": {"Sc": 14.8, "Ag": 28.7, "Al": 29.6}, "electrons_outside_the_atoms_per_formula_unit": 0.28}, "structure": {"cell": {"a": 4.826, "b": 18.032, "c": 4.826}, "sites": [["Sc", "4c", 0, 0.0583, 0.25], ["Sc", "4c", 0, 0.2494, 0.25], ["Sc", "4c", 0, 0.439, 0.25], ["Ag", "4c", 0, 0.6539, 0.25], ["Al", "4c", 0, 0.8464, 0.25]], "relaxed_in": "r²SCAN", "starting_structure": "a calculated one from the Alexandria database"}, "ground_state": {"method": "r²SCAN", "program": "our DFT code", "energy_above_hull_meV_per_atom": 48, "magnetic_order": "ferromagnetic", "kind_of_order_is_decided_in_this_method": false}, "notes_on_the_results": {"notes": ["The density has maxima away from the nuclei, whose 0.28 electrons per formula unit belong to no atom.", "The basins leave out 2% of the cell, where the density is under 0.001 electrons per bohr³ or belongs to no atom.", "The remaining notes are on the crystal's structure and ground state.", "The magnetic order is undecided, since the lowest states are too close to rank with confidence."]}, "run_times": {"this_property": ["Our DFT code, r²SCAN single point with Bader charges (10 atoms, 400 k-points, spin-polarised): 32 s on 16 vCPUs (AMD EPYC)."]}}